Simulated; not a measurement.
{"what": "the Si 2p and N 1s XPS lines at a defect", "defect": "a vacancy of N", "place": "2.2 Å into the amorphous Si₃N₄ from interface 2, Si(111) under Si₃N₄", "stack": "Si₃N₄ on Si(111)", "series": ["XPS lines: the N vacancy in a stack of Si₃N₄ on Si(111), by its depth at interface 2, Si(111) under Si₃N₄"], "model": "The clean cell has 280 atoms and is 11.5 × 13.3 Å in the plane. It repeats 15 Å of Si and 12 Å of amorphous Si₃N₄, with no vacuum. In the plane the Si has r²SCAN's lattice constant (a = 5.444 Å). The film is one small network of about 2.8 g/cm³, which stands in for the glass. 15% of its atoms are H, which its band edges and permittivity leave out. The channel's atoms with one, two and three bonds to N number 11, 0 and 0 at interface 1, and 11, 0 and 0 at interface 2. The cell has one twofold N atom and one fourfold N atom. The cell is one of 48 networks that were annealed by switching bonds under a model of springs, with 25 H atoms on chosen sorts of site. The learned potential PET-MAD relaxed the lowest, and r²SCAN chose among eight for a low energy, a clean gap, a small field in the channel and a usual density. The cell was aged until 47 anneals and pushes with PET-MAD proposed nothing that r²SCAN put 0.01 eV lower. r²SCAN then relaxed its atoms and its period. A real interface has many local structures, and this is only one.", "method": "XPS binding energies by ΔSCF in VASP 6.6.1, with plane waves to 420 eV and PAW potentials, in the screened hybrid HSE06, the meta-GGA r²SCAN and the GGA PBEsol, each self-consistent. A binding energy is the total energy with one core electron taken from one atom, less the ground state's, with the atoms held. The valence electrons relax about the hole. The hole is spherical and has no spin, and the other core electrons are frozen, so there are no multiplets, spin–orbit splittings, satellites or widths. The structures were relaxed beforehand in our DFT code's HSE06. The runs have the one k-point (¼, ¼, ¼). The electron leaves the cell, and the hole's periodic images are removed by this study's own solution of Komsa and Pasquarello's model, with the layers' calculated optical permittivities. That leaves a lone hole at its nearest interface, with the thick layer on each side going on for ever, and with any layer of under 8.5 Å between them as it is. No layer has free carriers. The defect has the lowest form that a search found near its site, from starts that were built by rule or proposed by learned potentials. It's named as it was built, and its bonds show what it became. Only a few of the added and near atoms have a hole. Most near ones were picked for a bond to an added atom or for the largest change of their potential in our DFT code, so they aren't typical. Each charge has the spin that a search for lower electronic states found in our DFT code, and keeps it with the hole. Of the charges that stayed at the defect, those given are up to three that HSE06 has lowest as the Fermi level crosses the gap of Si, with the one at its top, and the neutral one of a bare O vacancy. None under −4 was tried, and those over +4 only for some impurities and added protons. The defect's own images are removed by that model too, with static permittivities, and its cell is lined up with the clean stack at the far atoms. The PAW files are H, N and Si_GW. VASP's warning from BRMIX comes once, as a charged cell's run starts from neutral atoms' densities, and is harmless there. Where mixing didn't settle, a run went on by direct minimisation, and any error from FEXCP is that first try's.", "known_errors": "Against measurements, this study's HSE06 values (r²SCAN's at metals) were off on average by 0.32 eV (28.4%) in 55 shifts of atoms at interfaces or defects (with the right sign in 50 of the 51 of 0.3 eV or more), 0.33 eV (12.1%) in 16 shifts between layers (with the right sign in 16 of the 16 of 0.3 eV or more) and 0.42 eV (42% of a typical shift of 1 eV) in 38 lines counted from another element's or from a metal's Fermi level. Our marks are 25% with nine right signs in ten for each of the first two groups, and 0.5 eV for the third. By those, the first misses. Without GeO₂'s values, whose miss led us to change Ge's PAW file, the first group was 0.29 eV (26.6%) off, and the first misses. 49 more measured values have no calculated one. A measured peak's assignment to a bonding is itself often inferred, and some were measured on another shell, as Ga's and Ge's 3d. Of the shifts in the first two groups, Si's 36 were 0.20 eV (10.8%) off. As a test of the frozen core, HSE06's shifts between gas molecules were set against all-electron ΔSCF in PySCF: Si 2p was, on average over 5 shifts, 0.26 eV (12%) too large; N 1s was, on average over 5 shifts, 0.07 eV (2%) off. In r²SCAN, a cell of twice the area moved six shifts in three clean stacks by up to 0.04 eV (4% of a shift of 1 eV), and a 4 × 4 mesh of k-points by up to 0.01. A shift between two layers includes this model's interface dipole. Its error can only be judged from the band offsets, which have the functional's own error too. In our DFT code's HSE06 its barrier for holes from Si into amorphous Si₃N₄, as a mean over its interfaces, is 0.50 eV (26%) under the median of 5 laboratories' measurements. Over this study's defects the size checks average 0.02, 0.03 and 0.07 eV at charges 0, ±1 and ±2 (about 9, 3 and 6% of the initial-state changes), though far-reaching forms have none. At ±3 and ±4, where few have one, the correction for the defect's images averages 0.4 eV (25%). No higher charge has one, so those are the least sure. ", "notes": ["No value is given where the hole pulls an empty level under the filled ones, and draws electrons into it, which sudden photoemission need not do. That is so in r²SCAN for Si189 in charge +1.", "No value is given where the far atoms' levels don't move as a lone hole would move them, so that its images can't be removed. That is so in PBEsol for Si189 in charge +1."], "conventions": "A shift is positive where the binding energy is higher, and counts from a layer's mean line in the clean stack: Si 2p from that of the Si and N 1s from that of the amorphous Si₃N₄. A mean line is that of the layer's regular inner atoms, with their mean initial state and the mean screening of up to three of them. A shift's initial-state part is that of the core's Kohn–Sham level in the ground state, and its final-state part is the rest, which comes from how the hole is screened. Each binding energy is calculated as a difference from the same line in a gas, and put on an absolute scale by the measured Si 2p at 107.3 eV in SiH₄ (as given in Ozaki, arXiv:1607.05544, 2016) and N 1s at 405.56 eV in NH₃ (as given in Huang, J. Chem. Theory Comput., 20, 7990, 2024). A shift uses no measured value. The valence edge of Si is its bulk's, at the layer's middle in the clean stack, in each functional's own bands, and a crystal's includes spin–orbit coupling. Its distance from this cell's last filled level is our DFT code's, with r²SCAN's for PBEsol. A measurement from the Fermi level is higher by that level's height over the edge. An IAO charge is an atom's charge in our DFT code's intrinsic atomic orbitals, in HSE06, without the hole. Atoms keep their numbers in the clean stack. A depth counts from the plane that divides two layers, which an interface's own atoms can lie on either side of. Both interfaces are Si(111) under Si₃N₄. Added atoms follow the last. A change is an atom's binding energy with the defect, less its own in the clean stack. Places in Å count from the defect's centre, with z across the layers. A size check is what a cell of twice the area, relaxed again, would add to a line's initial-state part, going by the potential at that atom in our DFT code's HSE06. The values don't include it.", "mean_lines_of_the_clean_stack": [{"line": "Si 2p", "layer": "Si", "inner_atoms": 72, "of_which_a_hole_counts_in_the_mean": 1, "shift_eV": "the zero", "Si 2p binding energy from the valence edge of Si, eV": {"HSE06": 99.15, "r²SCAN": 99.3, "PBEsol": 99.62}, "standard_deviation_of_their_initial_state_shifts_in_PBEsol_eV": 0.1, "slope_of_the_layer's_initial_state_shifts_along_z_in_PBEsol_eV_per_nm": -0.07, "part of the line that is screening by the other layers, in the continuum model, eV": 0.02}, {"line": "Si 2p", "layer": "amorphous Si₃N₄", "inner_atoms": 27, "of_which_a_hole_counts_in_the_mean": 3, "shift_eV": {"HSE06": 2.56, "r²SCAN": 2.65, "PBEsol": 2.35}, "Si 2p binding energy from the valence edge of Si, eV": {"HSE06": 101.71, "r²SCAN": 101.95, "PBEsol": 101.97}, "standard_deviation_of_their_initial_state_shifts_in_PBEsol_eV": 0.29, "slope_of_the_layer's_initial_state_shifts_along_z_in_PBEsol_eV_per_nm": -0.1, "part of the line that is screening by the other layers, in the continuum model, eV": -0.08}, {"line": "N 1s", "layer": "amorphous Si₃N₄", "inner_atoms": 39, "of_which_a_hole_counts_in_the_mean": 3, "shift_eV": "the zero", "N 1s binding energy from the valence edge of Si, eV": {"HSE06": 397.21, "r²SCAN": 397.45, "PBEsol": 397.74}, "standard_deviation_of_their_initial_state_shifts_in_PBEsol_eV": 0.43, "slope_of_the_layer's_initial_state_shifts_along_z_in_PBEsol_eV_per_nm": -0.1, "part of the line that is screening by the other layers, in the continuum model, eV": -0.09}], "the_same_atoms_in_the_clean_stack": [{"atom": "Si189", "place": "2.6 Å into the amorphous Si₃N₄ from interface 2", "bonds_angstrom": {"N157": 1.715, "N256": 1.721, "N246": 1.742, "N129": 1.753}, "iao_charge": 1.49, "Si 2p shift, eV": {"HSE06": 2.46, "r²SCAN": 2.57, "PBEsol": 2.25}, "parts_of_PBEsol's_shift_eV": {"initial_state": 0.96, "final_state": 1.29}}, {"atom": "N157", "place": "1.2 Å into the amorphous Si₃N₄ from interface 2", "bonds_angstrom": {"H158": 1.014, "Si189": 1.715, "Si11": 1.774}, "bond_angles_degrees": [113, 113, 134], "iao_charge": -1.0, "N 1s shift, eV": {"HSE06": 0.39, "r²SCAN": 0.4, "PBEsol": 0.33}, "parts_of_PBEsol's_shift_eV": {"initial_state": 0.45, "final_state": -0.12}}], "with_the_defect": [{"charge": "+1", "net_spin_moment_mu_B": 0, "Fermi levels at which our DFT code's HSE06 has it lowest of the charges that stayed at the defect, in eV over the valence edge of Si where that layer comes nearest, in a gap of 1.13 eV": [0.0, 0.28], "place": "2.2 Å into the amorphous Si₃N₄ from interface 2", "new_bonds_angstrom": {"Si173–Si208": 2.49}, "atoms_with_a_hole": [{"atom": "Si189", "which": "2.2 Å from the defect's centre", "place": "2.7 Å into the amorphous Si₃N₄ from interface 2", "bonds_angstrom": {"N246": 1.651, "N129": 1.665, "N157": 1.666}, "bond_angles_degrees": [114, 120, 124], "iao_charge": 1.45, "Si 2p shift, eV": {"HSE06": 3.56}, "change_eV": {"HSE06": 1.09}, "size_check_eV": 0.02}, {"atom": "N157", "which": "2.8 Å from the defect's centre", "place": "1.1 Å into the amorphous Si₃N₄ from interface 2", "bonds_angstrom": {"H158": 1.019, "Si189": 1.666, "Si11": 1.831}, "bond_angles_degrees": [108, 108, 142], "iao_charge": -0.96, "N 1s shift, eV": {"HSE06": 1.62, "r²SCAN": 1.57, "PBEsol": 1.4}, "parts_of_PBEsol's_shift_eV": {"initial_state": 1.69, "final_state": -0.29}, "change_eV": {"HSE06": 1.23, "r²SCAN": 1.17, "PBEsol": 1.07}, "parts_of_PBEsol's_change_eV": {"initial_state": 1.25, "final_state": -0.18}, "size_check_eV": 0.02}], "near_atoms_angstrom": {"Si208": [-0.33, 1.5, 0.02], "Si173": [-1.46, -0.67, -0.43], "Si189": [2.02, -0.82, -0.45], "N233": [-0.27, 2.06, -1.61], "N155": [0.7, 2.29, 1.12], "N161": [-1.85, 1.88, 0.78], "N240": [-1.17, -2.0, -1.51], "N249": [-2.25, -1.31, 1.04], "N129": [1.39, -2.33, -0.76], "N274": [-2.41, 0.46, -1.4], "N157": [2.58, -0.44, 1.07], "N246": [2.35, 0.06, -1.8], "H156": [1.6, 2.6, 0.78], "H130": [1.29, -2.93, 0.07], "H158": [3.21, 0.37, 0.99], "Si3": [-1.82, -0.88, 2.73], "Si190": [0.31, -2.65, -2.14]}, "PBEsol's initial-state changes of the near atoms' lines, with no hole, eV": {"Si208 2p": 0.41, "Si173 2p": 0.42, "Si189 2p": 1.15, "N233 1s": 0.51, "N155 1s": 0.5, "N161 1s": 0.34, "N240 1s": 0.59, "N249 1s": 0.37, "N129 1s": 1.01, "N274 1s": 0.44, "N157 1s": 1.25, "N246 1s": 1.09, "Si3 2p": 0.21, "Si190 2p": 0.65}}, {"charge": "−1", "net_spin_moment_mu_B": 0, "Fermi levels at which our DFT code's HSE06 has it lowest of the charges that stayed at the defect, in eV over the valence edge of Si where that layer comes nearest, in a gap of 1.13 eV": [0.28, 1.13], "place": "2.2 Å into the amorphous Si₃N₄ from interface 2", "new_bonds_angstrom": {"N129–Si181": 1.72, "Si173–Si189": 2.52, "Si189–Si208": 2.32}, "broken_bonds_angstrom": {"N129–Si189": 3.32}, "atoms_with_a_hole": [{"atom": "Si189", "which": "1.1 Å from the defect's centre", "place": "2.4 Å into the amorphous Si₃N₄ from interface 2", "bonds_angstrom": {"N157": 1.761, "N246": 1.79, "Si208": 2.317, "Si173": 2.52}, "iao_charge": 0.65, "Si 2p shift, eV": {"HSE06": 1.2, "r²SCAN": 1.23, "PBEsol": 1.09}, "parts_of_PBEsol's_shift_eV": {"initial_state": 0.37, "final_state": 0.72}, "change_eV": {"HSE06": -1.27, "r²SCAN": -1.33, "PBEsol": -1.16}, "parts_of_PBEsol's_change_eV": {"initial_state": -0.58, "final_state": -0.58}, "size_check_eV": 0.0}, {"atom": "N157", "which": "2.4 Å from the defect's centre", "place": "1.2 Å into the amorphous Si₃N₄ from interface 2", "bonds_angstrom": {"H158": 1.015, "Si189": 1.761, "Si11": 1.77}, "bond_angles_degrees": [106, 113, 135], "iao_charge": -0.99, "N 1s shift, eV": {"HSE06": 0.05, "r²SCAN": 0.07, "PBEsol": 0.03}, "parts_of_PBEsol's_shift_eV": {"initial_state": 0.34, "final_state": -0.31}, "change_eV": {"HSE06": -0.34, "r²SCAN": -0.33, "PBEsol": -0.3}, "parts_of_PBEsol's_change_eV": {"initial_state": -0.11, "final_state": -0.19}, "size_check_eV": 0.01}], "near_atoms_angstrom": {"Si189": [1.07, 0.08, -0.23], "Si173": [-1.25, -0.82, -0.64], "Si208": [-0.04, 2.09, 0.05], "N157": [2.07, -0.67, 1.01], "N161": [-1.67, 1.87, 0.73], "N274": [-2.19, 0.45, -1.43], "N249": [-2.1, -1.35, 0.92], "N246": [2.15, 0.12, -1.66], "H130": [1.21, -2.54, -0.11], "N233": [-0.24, 2.35, -1.66], "N240": [-1.26, -2.03, -1.85], "H158": [3.0, -0.77, 0.61], "Si3": [-1.77, -0.87, 2.63], "Si171": [-2.95, 1.62, -0.37], "N129": [0.97, -3.19, -0.84], "Si193": [-1.69, 1.89, -2.38], "N155": [0.46, 3.25, 1.2]}, "PBEsol's initial-state changes of the near atoms' lines, with no hole, eV": {"Si189 2p": -0.58, "Si173 2p": -0.37, "Si208 2p": -0.55, "N157 1s": -0.11, "N161 1s": -0.26, "N274 1s": -0.3, "N249 1s": -0.1, "N246 1s": 0.08, "N233 1s": -0.2, "N240 1s": -0.73, "Si3 2p": -0.13, "Si171 2p": -0.18, "N129 1s": -1.14, "Si193 2p": -0.37, "N155 1s": -0.34}}], "agreement_of_the_functionals_on_the_changes": {"margin": 0.1, "all methods": {"on_each_atom's_sign": {"agree": 3, "disagree": 0}, "on_each_pair's_order": {"agree": 3, "disagree": 0}}, "r²SCAN against HSE06": {"on_each_atom's_sign": {"agree": 3, "disagree": 0}, "on_each_pair's_order": {"agree": 3, "disagree": 0}, "mean_difference": -0.0367, "mean_absolute_difference_as_percent_of_the_mean_size": 4.6, "mean_absolute_difference_in_changes_between_atoms_as_percent_of_their_mean_size": 2.8}, "PBEsol against HSE06": {"on_each_atom's_sign": {"agree": 3, "disagree": 0}, "on_each_pair's_order": {"agree": 3, "disagree": 0}, "mean_difference": -0.00333, "mean_absolute_difference_as_percent_of_the_mean_size": 10.9, "mean_absolute_difference_in_changes_between_atoms_as_percent_of_their_mean_size": 10.8}}, "median minutes for one hole on 32 CPUs, with each functional starting from the last one's orbitals": {"PBEsol": 3.4, "r²SCAN": 4.5, "HSE06": 19.8}, "run_times": ["single points of the ground state in VASP, in PBEsol, then r²SCAN, then HSE06, 3 runs (279 to 280 atoms): 2,130 to 2,974 s each on 32 vCPUs (AMD EPYC, Intel Xeon).", "single points with a core hole in VASP, in PBEsol, then r²SCAN, then HSE06, 13 runs (279 to 280 atoms): 1,233 to 2,371 s each on 32 vCPUs (AMD EPYC, Intel Xeon).", "single points with a core hole and no empty bands in VASP, from PBEsol's ground state, in PBEsol, then r²SCAN (279 atoms): 877 s on 32 vCPUs (Intel Xeon)."]}